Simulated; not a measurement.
{"formula": "MnPd", "space_group": "P4/mmm", "property": "relaxed structure and ground state", "method": {"name": "optB88-vdW", "program": "VASP 6.6.1", "in_general": "The crystal is relaxed with density functional theory in VASP, a plane-wave PAW code, using optB88-vdW, a nonlocal van der Waals functional, with spin. DFT starts from a learned potential's guess (PET-MAD or PET-OMat) where that lies near the starting structure, and from the starting structure too where the guess goes far. A few collinear magnetic orders are tried wherever a moment survives, and the relaxation keeps the starting symmetry unless such an order lowers it. All this is at 0 K, for perfectly ordered crystals, without zero-point energy, spin–orbit coupling or a Hubbard U. VASP gives the energies, forces and stresses, and our own optimiser moves the atoms and the cell, with the stress corrected for the finite cutoff.", "caveats": ["This functional's exchange is a GGA's, which makes a magnetic insulator's gap far too narrow, or closes it. In our test rev-vdW-DF2 gave NiCl₂ 1.0 eV, where HSE06 gave 4.2."]}, "notes": ["This functional's exchange is a GGA's, which makes a magnetic insulator's gap far too narrow, or closes it. In our test rev-vdW-DF2 gave NiCl₂ 1.0 eV, where HSE06 gave 4.2."], "values": {"volume_Å3_per_atom": 14.52, "density_g_per_cm3": 9.23, "formation_energy_eV_per_atom": -0.292, "band_gap_eV": 0.0, "magnetic_order": "antiferromagnetic", "net_spin_moment_μB_per_formula_unit": 0.0, "largest_atomic_spin_moment_μB": 3.75}, "structure": {"cell": {"a": 2.804, "c": 3.693}, "sites": [["Mn", "1a", 0, 0, 0], ["Pd", "1d", 0.5, 0.5, 0.5]], "relaxed_in": "optB88-vdW", "starting_structure": "a calculated one from the Materials Project", "before_relaxation": {"space_group": "Pm-3m", "cell": {"a": 3.11}, "sites": [["Mn", "1a", 0, 0, 0], ["Pd", "1b", 0.5, 0.5, 0.5]]}}, "measured": ["Measured at an unlisted temperature: a = 2.877 Å and c = 3.585 Å (Philosophical Magazine, Serie 8 16, 1063, 1967; COD 1522067). The relaxed volume is 2.1% smaller."], "notes_on_the_results": {"notes": ["Relaxed MnPd: space group P4/mmm, 2 atoms in the primitive cell, 14.52 Å³ per atom, 9.23 g/cm³", "The crystal began in space group Pm-3m with 2 atoms in the primitive cell, and lost some of that symmetry.", "Neighbours: Mn has 8 Pd at 2.71 Å and 4 Mn at 2.80 Å [cuboctahedron]. Pd has 8 Mn at 2.71 Å and 4 Pd at 2.80 Å [cuboctahedron].", "Formation energy: −0.292 eV per atom, from antiferromagnetic γ-Mn (space group I4/mmm, not its usual form) and fcc Pd (space group Fm-3m, ferromagnetic in optB88-vdW, unlike the real metal).", "Magnetism: antiferromagnetic, with no net moment. Spins are opposed in all of the Mn–Mn pairs at 2.80 Å and in none at 3.69 Å. The spins form alternating (110) layers, 2.0 Å apart. The moments within atomic spheres, whose radii are about 0.4 of each atom's shortest bond and so grow with it, are Mn ±3.75 μB.", "This is the lowest state found from seven collinear starts. On the structure relaxed from parallel spins, rougher runs with fewer k-points give the states these energies in meV per Mn, by the share of Mn–Mn pairs that are opposed: all at 3.11 Å, −61; this order (2/3 at 3.11 Å), −36; 1/3 at 3.11 Å, −24; half at 3.11 Å, −22; parallel, 0. With each relaxed and with the full k-points, this state lies 262 meV per Mn below parallel spins. The order that is lowest in the list was relaxed too, and ended clearly higher. The list leaves out further states, from −10.6 up.", "This order ends lower than in the list, after a relaxation that strains the crystal by up to 17.1%.", "Band gap (optB88-vdW): none, so it is a metal. Its electrons could fill whole bands, but these overlap the next by at least 1.38 eV. The density of states at the Fermi level, averaged over about 0.1 eV, is 0.20 per eV per atom."]}, "run_times": {"this_calculation": ["VASP, optB88-vdW single point, 11 runs (spin-polarised, light settings): from 17 s (2 atoms, 128 k-points) to 3.3 min (8 atoms, 432 k-points) on 16 vCPUs, summing to 11 min.", "The learned potential PET-OMat, finite-difference Hessian to precondition DFT's relaxation, 6 runs: from 6 s (2 atoms) to 8 s (4 atoms) on 4 vCPUs (AMD EPYC), summing to 42 s.", "VASP, optB88-vdW relaxation, 6 runs (spin-polarised): from 69 s (2 atoms, 1,458 k-points, 3 steps) to 6.4 min (4 atoms, 300 k-points, 8 steps) on 16 vCPUs, summing to 19 min.", "VASP, optB88-vdW single point with band energies (4 atoms, 1,936 k-points, bands at 193 k-points, spin-polarised): 2.8 min on 16 vCPUs (AMD EPYC).", "Together these used 8.7 vCPU-hours."]}}